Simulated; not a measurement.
{"fragment": "H2", "formula": "H2", "covered_by": "Al*, 24 in the cell, or 17.2 a nm²", "face": "Al₃Ta(110)", "about": "Part of a network of reactions for the thermal atomic layer deposition of Al3Ta on itself. The slab was cut from the crystal at rev-vdW-DF2's lattice (a = 3.846, c = 8.550 Å), and is 8.1 Å thick, with its lowest 57% of atoms held and Al outermost. In rev-vdW-DF2 it had the lowest surface energy of 23 endings of 9 low-index faces that aren't polar, each in its smallest cell, at chemical potentials midway between those of the film's equilibria with its two neighbouring solids. In rev-vdW-DF2's tests of this slab with Cl, CO and an adatom, a finer k-mesh than the energies' moved an energy of adsorption by up to 0.01 eV (0.7%), a wider cell (where the site was the same) by 0.01 eV (0.6%), and more held layers by 0.04 eV (2.3%), where the percentages are of those energies' mean size.", "method": "Plane-wave PAW DFT in our DFT code. rev-vdW-DF2 made the structures and vibrations, from starts that learned potentials proposed, and r²SCAN+rVV10, optB88-vdW and RPBE are single points on those structures. optB88-vdW is close kin to rev-vdW-DF2, so their agreement shows little. RPBE has no dispersion, so it binds large fragments too weakly, to the slab and to each other. A star marks what is adsorbed. Energies are electronic, with no zero-point energy unless they say so. PET-MAD ran with D3 dispersion. The slab is Al66Ta18, with its lowest 48 atoms held, in a cell of 1.40 nm² by 27.5 Å, with a dipole correction. Its k-mesh is 2×2 shifted for structures and 3×3 for energies, which are extrapolated from a Gaussian smearing of 0.2 eV. Each energy had a search for lower electronic states. rev-vdW-DF2's also tested for a magnet, and the other methods have spin only where it found one. In a bond or a structure the slab's atoms are marked (s) and the layer's (l), and z is from the slab's highest atom under the layer alone. Atoms count as bonded within 1.22 times the sum of their covalent radii plus 0.1 Å, and hollows of different stacking aren't told apart. Wavenumbers are with the slab held still, so by the reduced mass the stretch of a bond to one of its atoms is too low, by up to about half where that atom is much the lighter. The layer is held still too, so the stretch of a heavy atom's bond to one of its light atoms can be several times too low. The layer serves as the surface. Its atoms stay near their places in the lowest arrangement found in which all touch the slab, and none of the slab's moves by over about 1.8 Å. Each energy is taken against that layer alone. Whatever the equation names is added to the whole layer. Whether such a layer would form, or last at a process's temperature, isn't tested here.", "the_layer_alone_in_rev-vdW-DF2": {"copies_by_their_bonds": {"Al to 1 Al": 12, "Al to 5 Al": 6, "Al to 4 Al and 1 Ta": 6}, "contacts_of_bonding_length_between_copies": {"Al–Al": 72}}, "known_errors": ["Against 9 binding energies of H, O and small molecules on Ru, Rh and Ir, derived from measurements, the mean absolute error was 0.33 eV (29% of the mean size) in rev-vdW-DF2, 0.49 (43%) in r²SCAN+rVV10, 0.33 (29%) in optB88-vdW and 0.29 (25%) in RPBE. In rev-vdW-DF2, all of them were too strong. RPBE's error is mostly that of NH₃ and two alkanes, which it binds too weakly or not at all. In rev-vdW-DF2, 7 differences between them of over 0.2 eV (0.61 on average) were 25% off, and 100% had the right sign. So rev-vdW-DF2 missed our pass mark (0.2 eV and 25%, with differences under 50% off and 85% right in sign). Trends between faces are barely tested. No measured case had a halogen, a precursor or a large ligand, or was on Mo or a compound.", "That check is of clean faces. Among spectators only two values were checked, water's binding among O on Ru and CO's barrier to burning among O on Rh (with 0.44 of a layer, against the measured 0.5), and the mean absolute error was 0.18 eV (20% of the mean size) in rev-vdW-DF2, 0.33 (37%) in r²SCAN+rVV10, 0.18 (21%) in optB88-vdW and 0.27 (30%) in RPBE. These are too few for a pass.", "A lower arrangement may exist. A fragment that is no step's reactant has seldom had such a start.", "Of 161 random states and tops on covered faces, a search twice as long from another seed found one lower by over 0.1 eV for 29 (18%), by 1.12 eV at most, and only a higher one for 25. It found one for 1 of the 2 that had none.", "In 14 random cases with no spin in the narrower cells, VASP's r²SCAN+rVV10 gave the saddles' heights over their two ends within 0.008 eV of this program's on average (1.0% of their mean size), and 0.04 eV at worst."], "search": "The learned potential PET-MAD relaxed 40 starts, and then 16 changes to the lowest. The starts brought the free molecule down onto the layer, so a lower form may lie behind a barrier. Another learned potential relaxed the lowest again, with more starts. DFT relaxed 5 of the proposed structures.", "reaction": "H2(g) → H2*", "its_energy_eV": {"covered": {"rev-vdW-DF2": -0.05, "r²SCAN+rVV10": -0.03, "optB88-vdW": -0.06, "RPBE": 0.01, "range": "0.07 eV, of values near zero (0.03 eV without RPBE)", "signs": "too near zero to tell"}, "clean": {"rev-vdW-DF2": -0.06, "r²SCAN+rVV10": -0.05, "optB88-vdW": -0.07, "RPBE": 0.01}}, "rise_from_the_clean_face_eV": {"rev-vdW-DF2": 0.01, "r²SCAN+rVV10": 0.02, "optB88-vdW": 0.01, "RPBE": 0.0, "range": "0.02 eV, of values near zero (0.01 eV without RPBE)", "signs": "too near zero to tell"}, "in_rev-vdW-DF2": {"bonded": "no bond to the slab", "bonded_on_the_clean_face": "no bond to the slab", "bonds_to_the_slab_Å": "none, and the nearest contact is 3.69 Å", "own_bonds_Å": {"H1–H2": 0.75}, "bader_charge_e": -0.02, "bader_charges_e": {"H1": -0.02, "H2": -0.0}, "work_function_eV": {"the_layer_alone": 4.35, "with_it": 4.33}, "wavenumbers_cm-1": "83i 39i 64 92 143 4271", "structure_Å": "H1 0.00 0.00 5.67; H2 -0.03 -0.35 6.33"}, "doubts": ["Some of these results are doubtful; see the notes after them."], "notes_on_the_results": {"doubts": ["H2* has an imaginary mode, of 83i cm⁻¹, so a lower structure may lie near."]}, "run_times": ["a search for a fragment's layers with the learned potential PET-MAD (114 atoms): 2,377 s on 16 vCPUs (AMD EPYC).", "anneals by molecular dynamics, and relaxations with a learned potential, and not DFT (108 atoms): 143 s on one shared H100.", "relaxations with a learned potential, and not DFT, 2 runs (108 to 110 atoms): 1 to 3 s each on one shared H100.", "rev-vdW-DF2 relaxation of a slab in our DFT code, 7 runs (108 to 110 atoms): 69 to 904 s each on 16 vCPUs (AMD EPYC, Intel Xeon).", "rev-vdW-DF2 single point on a slab in our DFT code, with a search for lower electronic states, 4 runs (108 to 110 atoms): 64 to 701 s each on 16 vCPUs (AMD EPYC, Intel Xeon).", "a search for a fragment's poses with the learned potential PET-MAD (110 atoms): 291 s on 16 vCPUs (Intel Xeon).", "r²SCAN+rVV10 single point on a slab in our DFT code, with a search for lower electronic states, 2 runs (108 to 110 atoms): 146 to 159 s each on 16 vCPUs (AMD EPYC).", "optB88-vdW single point on a slab in our DFT code, with a search for lower electronic states, 2 runs (108 to 110 atoms): 74 to 102 s each on 16 vCPUs (Intel Xeon).", "RPBE single point on a slab in our DFT code, with a search for lower electronic states, 2 runs (108 to 110 atoms): 59 to 95 s each on 16 vCPUs (AMD EPYC, Intel Xeon).", "rev-vdW-DF2 force constants of an adsorbate by finite differences in our DFT code (110 atoms): 223 s on 16 vCPUs (AMD EPYC)."]}